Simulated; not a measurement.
{"formula": "RbNaLaBr5", "space_group": "C2/c", "property": "Bader charges", "method": {"name": "r²SCAN+rVV10, with Bader's analysis of the density", "program": "our DFT code", "known_error": "In our tests on over 100 crystals, our DFT code's and VASP's mean charges of an element differed by 0.01 e in the median, and by about 0.3 e at most, in perchlorates, where our DFT code's match a calculation with all the electrons."}, "notes": ["Sites are numbered by element in the order of the structure's list, and are given only where an element's atoms differ by 0.05 e or more.", "A Bader charge is not an oxidation state: in a salt it's usually smaller, and in an alloy it also counts how the atoms share the space.", "Our own script averages the atoms' charges, and gives any maximum of the density on a bond between two like atoms of a non-metal or metalloid to those atoms.", "The remaining notes are on the crystal's structure and ground state.", "The gap of a halide in r²SCAN+rVV10 is typically 25 to 35% too narrow, by our tests."], "values": {"mean_charges_e": {"Rb": 0.87, "Na": 0.87, "La": 2.03, "Br": -0.75}, "charges_of_unlike_sites_e": {"Br1": -0.72, "Br2": -0.76, "Br3": -0.77}, "mean_basin_volumes_Å3": {"Rb": 30.9, "Na": 10.6, "La": 21.8, "Br": 45.9}}, "structure": {"cell": {"a": 9.126, "b": 13.416, "c": 10.481, "beta": 107.22}, "sites": [["Rb", "4e", 0, 0.3642, 0.25], ["Na", "4e", 0, 0.6761, 0.25], ["La", "4a", 0, 0, 0], ["Br", "4e", 0, 0.1026, 0.25], ["Br", "8f", 0.1283, 0.1901, 0.6141], ["Br", "8f", 0.1823, 0.4363, 0.9674]], "relaxed_in": "r²SCAN+rVV10", "starting_structure": "a calculated one from the Alexandria database"}, "ground_state": {"method": "r²SCAN+rVV10", "program": "our DFT code", "energy_above_hull_meV_per_atom": 105, "magnetic_order": "none"}, "notes_on_the_results": {"notes": ["The basins leave out 4% of the cell, where the density is under 0.001 electrons per bohr³."]}, "run_times": {"this_property": ["Our DFT code, r²SCAN+rVV10 single point with Bader charges (16 atoms, 63 k-points): 16 s on 16 vCPUs (Intel Xeon)."]}}